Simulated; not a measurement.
{"material": "monolayer Bi₂Te₃ on Cu(100)", "family": "contacts to monolayer semiconductors", "design": {"channel": "Bi2Te3", "contact": "Cu", "face": "(100)"}, "system": "monolayer Bi₂Te₃ on Cu(100)", "channel": "Bi₂Te₃", "contact": "Cu", "contact_structure": "fcc", "contact_face": "(100)", "method": "One unstrained sheet on a slab of the contact, relaxed in r²SCAN+rVV10 by our DFT code, with 0.1 eV of Gaussian smearing, from a structure that the learned potential PET-MAD had chosen and relaxed. The Fermi level and the electrostatic potential are from r²SCAN+rVV10 single points in our DFT code. The work of separation is from r²SCAN+rVV10 single points on the whole and its two parts, in our DFT code. The free sheet's HSE06 band edges, from our DFT code, with spin–orbit shifts from HSE06 runs with and without the coupling in our DFT code, are placed by the electrostatic potential at the sheet's innermost atoms. The values are the cells' weighted mean. The check against measurements used spin–orbit shifts from r²SCAN+rVV10 in VASP, and wasn't repeated with the shifts that are used here.", "check_against_measurements": {"summary": "Against published spectra of 18 monolayers on clean conductors (such as those of Bruix et al.), hole barriers were 0.20 eV off (root mean square, and 0.64 at worst), and the change from one channel to another 0.13 eV off, while three monolayer transistors' electron barriers (Xing et al. and Liu et al.) were 0.16 to 0.63 eV under the calculated ones. The change from one contact to another is much less sure: in those spectra it was 0.23 eV off, no better than predicting no change (0.20), and in devices, mostly of thicker flakes that were calculated as one sheet, it was 0.34 eV off against 0.42, a gain that rests on one laboratory's series, with only 5 of 14 large calculated changes measured at half their size or more. One more measured contact gave no result, as its relaxation didn't settle. A later comparison, with one spectrum each of MoSSe, WSSe, PtTe₂, phosphorene, arsenene and PbI₂ (such as that of Sakano et al.), was worse: their hole barriers were 0.38 eV off (0.73 for phosphorene), and a change of channel 0.41 eV, against 0.73 for predicting none. Beyond those, only the dichalcogenides of Mo and W, PtSe₂, InSe and GaSe were compared. The other properties, the metallic compounds and most of the other contacts weren't.", "properties": {"electron barrier": {"bar": "missed, with an error of 0.23 eV in a change of contact in spectra, against 0.20 for predicting no change, though it met the bar in devices and, over all the spectra, for a change of channel", "least_change_taken_as_resolved": "0.45 eV"}, "hole barrier": {"bar": "missed, with an error of 0.23 eV in a change of contact in spectra, against 0.20 for predicting no change, though it met the bar in devices and, over all the spectra, for a change of channel", "least_change_taken_as_resolved": "0.45 eV"}}, "failed": {"a barrier's change between two contacts, against spectra": "an error in a change of 0.23 eV, against a bar of 0.40 and 0.20 for predicting no change, though it beat that against devices"}}, "limits": "This is an ideal, clean and static contact to an undoped sheet, unlike a metal that is evaporated straight onto one. The free sheet's edges are moved rigidly, which leaves out the contact's screening of the gap and the mixing of their states. Barriers read from transistors can be far lower. Only pure Fe, Co and Ni have spin, and no charge density wave is looked for, though a contact's free top layer can relax into one. The sheet can shift one thin slab's work function by up to about 0.3 eV.", "caution": "Some of these results are doubtful; see the notes after them.", "definitions": "The electron barrier is the sheet's conduction edge less the Fermi level, and the hole barrier the Fermi level less its valence edge. The spacing is between the two facing planes of atoms. The work of separation parts the two without letting either relax.", "free_sheet": {"structure": "quintuple layer", "lattice_A": [4.372, 4.372], "ionisation_energy_eV": 5.577, "electron_affinity_eV": 5.139}, "values": {"electron_barrier_eV": -0.934, "hole_barrier_eV": 1.372, "work_function_of_slab_underside_eV": 4.639, "vacuum_level_change_on_adding_sheet_eV": -0.304, "rigid_work_of_separation_J_per_m2": 1.153, "spacing_between_outer_planes_A": 2.302}, "cells": [{"contact_thickness": "5 planes", "contact_strains": [0.0025, -0.0078], "area_A2": 132.43, "weight": 0.5, "values": {"electron_barrier_eV": -0.941, "hole_barrier_eV": 1.379, "work_function_of_slab_underside_eV": 4.618, "vacuum_level_change_on_adding_sheet_eV": -0.286, "rigid_work_of_separation_J_per_m2": 1.15, "spacing_between_outer_planes_A": 2.307}, "largest_force_eV_per_A": 0.014, "structure_from_learned_potential": {"cell_A": [[-0.0, 7.573, 0.0], [-17.488, 0.0, 0.0], [0.0, 0.0, 31.17]], "symbols": ["Bi", "Bi", "Te", "Te", "Te", "Bi", "Bi", "Te", "Te", "Te", "Bi", "Bi", "Te", "Te", "Te", "Bi", "Bi", "Te", "Te", "Te", "Bi", "Bi", "Te", "Te", "Te", "Bi", "Bi", "Te", "Te", "Te", "Bi", "Bi", "Te", "Te", "Te", "Bi", "Bi", "Te", "Te", "Te", "Cu", "Cu", "Cu", "Cu", "Cu", "Cu", "Cu", "Cu", "Cu", "Cu", "Cu", "Cu", "Cu", "Cu", "Cu", "Cu", "Cu", "Cu", "Cu", "Cu", "Cu", "Cu", "Cu", "Cu", "Cu", "Cu", "Cu", "Cu", "Cu", "Cu", "Cu", "Cu", "Cu", "Cu", "Cu", "Cu", "Cu", "Cu", "Cu", "Cu", "Cu", "Cu", "Cu", "Cu", "Cu", "Cu", "Cu", "Cu", "Cu", "Cu", "Cu", "Cu", "Cu", "Cu", "Cu", "Cu", "Cu", "Cu", "Cu", "Cu", "Cu", "Cu", "Cu", "Cu", "Cu", "Cu", "Cu", "Cu", "Cu", "Cu", "Cu", "Cu", "Cu", "Cu", "Cu", "Cu", "Cu", "Cu", "Cu", "Cu", "Cu", "Cu", "Cu", "Cu", "Cu", "Cu", "Cu", "Cu", "Cu", "Cu", "Cu", "Cu", "Cu", "Cu", "Cu", "Cu", "Cu", "Cu", "Cu", "Cu", "Cu", "Cu", "Cu", "Cu", "Cu"], "positions_A": [[-30.234, 7.608, 22.398], [-30.288, 10.126, 18.299], [-28.029, 8.827, 20.205], [-30.316, 7.558, 16.64], [-30.245, 10.125, 24.164], [-32.451, 11.369, 22.467], [-32.45, 13.809, 18.403], [-30.241, 12.628, 20.398], [-32.447, 11.33, 16.44], [-32.456, 13.937, 24.095], [-25.852, 7.584, 22.357], [-25.957, 10.158, 18.162], [-23.704, 8.871, 20.071], [-25.989, 7.586, 16.505], [-25.873, 10.072, 24.17], [-28.033, 11.336, 22.448], [-28.098, 13.808, 18.336], [-25.853, 12.628, 20.328], [-28.274, 11.367, 16.265], [-28.03, 13.905, 24.079], [-21.551, 7.584, 22.352], [-21.468, 10.162, 18.152], [-19.389, 8.83, 20.193], [-21.445, 7.585, 16.5], [-21.536, 10.07, 24.17], [-23.7, 11.326, 22.436], [-23.711, 13.85, 18.276], [-21.559, 12.629, 20.322], [-23.725, 11.352, 16.191], [-23.704, 13.857, 24.09], [-17.18, 7.607, 22.395], [-17.123, 10.13, 18.291], [-14.965, 8.84, 20.263], [-17.096, 7.562, 16.632], [-17.173, 10.124, 24.165], [-19.373, 11.334, 22.444], [-19.316, 13.814, 18.324], [-17.177, 12.631, 20.395], [-19.138, 11.367, 16.246], [-19.384, 13.901, 24.077], [-14.988, 5.058, 14.13], [-12.482, 5.05, 14.16], [-9.98, 5.076, 14.111], [-7.499, 5.058, 14.138], [-4.991, 5.059, 14.136], [-2.511, 5.076, 14.111], [-0.006, 5.05, 14.16], [-14.99, 2.506, 14.125], [-12.481, 2.52, 14.147], [-9.982, 2.502, 14.116], [-7.496, 2.512, 14.138], [-4.995, 2.511, 14.136], [-2.512, 2.503, 14.118], [-0.01, 2.52, 14.147], [-14.991, 0.0, 14.15], [-12.487, -0.001, 14.121], [-9.982, 0.005, 14.161], [-7.483, 0.0, 14.12], [-5.009, -0.0, 14.124], [-2.508, 0.006, 14.157], [-0.006, -0.001, 14.12], [-16.239, 6.31, 12.36], [-13.741, 6.31, 12.36], [-11.242, 6.31, 12.36], [-8.744, 6.31, 12.36], [-6.246, 6.31, 12.36], [-3.748, 6.31, 12.36], [-1.249, 6.31, 12.36], [-16.239, 3.786, 12.36], [-13.741, 3.786, 12.36], [-11.242, 3.786, 12.36], [-8.744, 3.786, 12.36], [-6.246, 3.786, 12.36], [-3.748, 3.786, 12.36], [-1.249, 3.786, 12.36], [-16.239, 1.262, 12.36], [-13.741, 1.262, 12.36], [-11.242, 1.262, 12.36], [-8.744, 1.262, 12.36], [-6.246, 1.262, 12.36], [-3.748, 1.262, 12.36], [-1.249, 1.262, 12.36], [0.0, 0.0, 10.556], [-14.99, 0.0, 10.556], [-12.492, 0.0, 10.556], [-9.993, 0.0, 10.556], [-7.495, 0.0, 10.556], [-4.997, 0.0, 10.556], [-2.498, 0.0, 10.556], [0.0, 5.048, 10.556], [-14.99, 5.048, 10.556], [-12.492, 5.048, 10.556], [-9.993, 5.048, 10.556], [-7.495, 5.048, 10.556], [-4.997, 5.048, 10.556], [-2.498, 5.048, 10.556], [0.0, 2.524, 10.556], [-14.99, 2.524, 10.556], [-12.492, 2.524, 10.556], [-9.993, 2.524, 10.556], [-7.495, 2.524, 10.556], [-4.997, 2.524, 10.556], [-2.498, 2.524, 10.556], [-1.249, 1.262, 8.744], [-16.239, 1.262, 8.744], [-13.741, 1.262, 8.744], [-11.242, 1.262, 8.744], [-8.744, 1.262, 8.744], [-6.246, 1.262, 8.744], [-3.748, 1.262, 8.744], [-1.249, 6.31, 8.744], [-16.239, 6.31, 8.744], [-13.741, 6.31, 8.744], [-11.242, 6.31, 8.744], [-8.744, 6.31, 8.744], [-6.246, 6.31, 8.744], [-3.748, 6.31, 8.744], [-1.249, 3.786, 8.744], [-16.239, 3.786, 8.744], [-13.741, 3.786, 8.744], [-11.242, 3.786, 8.744], [-8.744, 3.786, 8.744], [-6.246, 3.786, 8.744], [-3.748, 3.786, 8.744], [-2.498, 2.524, 7.0], [0.0, 2.524, 7.0], [-14.99, 2.524, 7.0], [-12.492, 2.524, 7.0], [-9.993, 2.524, 7.0], [-7.495, 2.524, 7.0], [-4.997, 2.524, 7.0], [-2.498, 0.0, 7.0], [0.0, 0.0, 7.0], [-14.99, 0.0, 7.0], [-12.492, 0.0, 7.0], [-9.993, 0.0, 7.0], [-7.495, 0.0, 7.0], [-4.997, 0.0, 7.0], [-2.498, 5.048, 7.0], [0.0, 5.048, 7.0], [-14.99, 5.048, 7.0], [-12.492, 5.048, 7.0], [-9.993, 5.048, 7.0], [-7.495, 5.048, 7.0], [-4.997, 5.048, 7.0]]}, "structure_after_dft": {"cell_A": [[-0.0, 7.573, 0.0], [-17.488, 0.0, 0.0], [0.0, 0.0, 31.17]], "symbols": ["Bi", "Bi", "Te", "Te", "Te", "Bi", "Bi", "Te", "Te", "Te", "Bi", "Bi", "Te", "Te", "Te", "Bi", "Bi", "Te", "Te", "Te", "Bi", "Bi", "Te", "Te", "Te", "Bi", "Bi", "Te", "Te", "Te", "Bi", "Bi", "Te", "Te", "Te", "Bi", "Bi", "Te", "Te", "Te", "Cu", "Cu", "Cu", "Cu", "Cu", "Cu", "Cu", "Cu", "Cu", "Cu", "Cu", "Cu", "Cu", "Cu", "Cu", "Cu", "Cu", "Cu", "Cu", "Cu", "Cu", "Cu", "Cu", "Cu", "Cu", "Cu", "Cu", "Cu", "Cu", "Cu", "Cu", "Cu", "Cu", "Cu", "Cu", "Cu", "Cu", "Cu", "Cu", "Cu", "Cu", "Cu", "Cu", "Cu", "Cu", "Cu", "Cu", "Cu", "Cu", "Cu", "Cu", "Cu", "Cu", "Cu", "Cu", "Cu", "Cu", "Cu", "Cu", "Cu", "Cu", "Cu", "Cu", "Cu", "Cu", "Cu", "Cu", "Cu", "Cu", "Cu", "Cu", "Cu", "Cu", "Cu", "Cu", "Cu", "Cu", "Cu", "Cu", "Cu", "Cu", "Cu", "Cu", "Cu", "Cu", "Cu", "Cu", "Cu", "Cu", "Cu", "Cu", "Cu", "Cu", "Cu", "Cu", "Cu", "Cu", "Cu", "Cu", "Cu", "Cu", "Cu", "Cu", "Cu", "Cu"], "positions_A": [[-30.239, 7.58, 22.397], [-30.28, 10.098, 18.288], [-28.036, 8.831, 20.278], [-30.3, 7.543, 16.618], [-30.256, 10.099, 24.146], [-32.454, 11.352, 22.459], [-32.451, 13.827, 18.401], [-30.243, 12.614, 20.368], [-32.447, 11.324, 16.439], [-32.452, 13.905, 24.109], [-25.862, 7.567, 22.344], [-25.933, 10.14, 18.17], [-23.702, 8.83, 20.232], [-25.96, 7.569, 16.49], [-25.884, 10.066, 24.136], [-28.046, 11.338, 22.432], [-28.092, 13.828, 18.344], [-25.862, 12.603, 20.333], [-28.206, 11.347, 16.3], [-28.058, 13.887, 24.1], [-21.548, 7.564, 22.342], [-21.481, 10.144, 18.162], [-19.38, 8.83, 20.274], [-21.462, 7.571, 16.484], [-21.53, 10.065, 24.135], [-23.705, 11.327, 22.407], [-23.709, 13.862, 18.287], [-21.549, 12.602, 20.333], [-23.717, 11.365, 16.201], [-23.707, 13.862, 24.095], [-17.179, 7.579, 22.395], [-17.133, 10.1, 18.282], [-14.966, 8.837, 20.312], [-17.109, 7.545, 16.609], [-17.159, 10.098, 24.146], [-19.369, 11.336, 22.428], [-19.322, 13.828, 18.335], [-17.176, 12.614, 20.367], [-19.198, 11.35, 16.277], [-19.356, 13.884, 24.1], [-14.99, 5.057, 14.123], [-12.486, 5.053, 14.125], [-9.981, 5.066, 14.109], [-7.501, 5.06, 14.123], [-4.99, 5.061, 14.121], [-2.512, 5.068, 14.108], [-0.006, 5.053, 14.128], [-14.99, 2.505, 14.116], [-12.484, 2.523, 14.125], [-9.986, 2.501, 14.106], [-7.495, 2.514, 14.125], [-4.996, 2.513, 14.123], [-2.508, 2.501, 14.106], [-0.009, 2.523, 14.127], [-14.991, 0.002, 14.132], [-12.485, 0.003, 14.11], [-9.989, 0.004, 14.148], [-7.478, 0.005, 14.11], [-5.012, 0.005, 14.113], [-2.5, 0.005, 14.146], [-0.008, 0.003, 14.109], [-16.239, 6.31, 12.349], [-13.741, 6.31, 12.349], [-11.242, 6.31, 12.349], [-8.744, 6.31, 12.349], [-6.246, 6.31, 12.349], [-3.748, 6.31, 12.349], [-1.249, 6.31, 12.349], [-16.239, 3.786, 12.349], [-13.741, 3.786, 12.349], [-11.242, 3.786, 12.349], [-8.744, 3.786, 12.349], [-6.246, 3.786, 12.349], [-3.748, 3.786, 12.349], [-1.249, 3.786, 12.349], [-16.239, 1.262, 12.349], [-13.741, 1.262, 12.349], [-11.242, 1.262, 12.349], [-8.744, 1.262, 12.349], [-6.246, 1.262, 12.349], [-3.748, 1.262, 12.349], [-1.249, 1.262, 12.349], [0.0, 0.0, 10.549], [-14.99, 0.0, 10.549], [-12.492, 0.0, 10.549], [-9.993, 0.0, 10.549], [-7.495, 0.0, 10.549], [-4.997, 0.0, 10.549], [-2.498, 0.0, 10.549], [0.0, 5.048, 10.549], [-14.99, 5.048, 10.549], [-12.492, 5.048, 10.549], [-9.993, 5.048, 10.549], [-7.495, 5.048, 10.549], [-4.997, 5.048, 10.549], [-2.498, 5.048, 10.549], [0.0, 2.524, 10.549], [-14.99, 2.524, 10.549], [-12.492, 2.524, 10.549], [-9.993, 2.524, 10.549], [-7.495, 2.524, 10.549], [-4.997, 2.524, 10.549], [-2.498, 2.524, 10.549], [-1.249, 1.262, 8.752], [-16.239, 1.262, 8.752], [-13.741, 1.262, 8.752], [-11.242, 1.262, 8.752], [-8.744, 1.262, 8.752], [-6.246, 1.262, 8.752], [-3.748, 1.262, 8.752], [-1.249, 6.31, 8.752], [-16.239, 6.31, 8.752], [-13.741, 6.31, 8.752], [-11.242, 6.31, 8.752], [-8.744, 6.31, 8.752], [-6.246, 6.31, 8.752], [-3.748, 6.31, 8.752], [-1.249, 3.786, 8.752], [-16.239, 3.786, 8.752], [-13.741, 3.786, 8.752], [-11.242, 3.786, 8.752], [-8.744, 3.786, 8.752], [-6.246, 3.786, 8.752], [-3.748, 3.786, 8.752], [-2.498, 2.524, 7.014], [0.0, 2.524, 7.014], [-14.99, 2.524, 7.014], [-12.492, 2.524, 7.014], [-9.993, 2.524, 7.014], [-7.495, 2.524, 7.014], [-4.997, 2.524, 7.014], [-2.498, 0.0, 7.014], [0.0, 0.0, 7.014], [-14.99, 0.0, 7.014], [-12.492, 0.0, 7.014], [-9.993, 0.0, 7.014], [-7.495, 0.0, 7.014], [-4.997, 0.0, 7.014], [-2.498, 5.048, 7.014], [0.0, 5.048, 7.014], [-14.99, 5.048, 7.014], [-12.492, 5.048, 7.014], [-9.993, 5.048, 7.014], [-7.495, 5.048, 7.014], [-4.997, 5.048, 7.014]]}}, {"contact_thickness": "6 planes", "contact_strains": [0.0025, -0.0078], "area_A2": 132.43, "weight": 0.5, "values": {"electron_barrier_eV": -0.928, "hole_barrier_eV": 1.366, "work_function_of_slab_underside_eV": 4.659, "vacuum_level_change_on_adding_sheet_eV": -0.322, "rigid_work_of_separation_J_per_m2": 1.155, "spacing_between_outer_planes_A": 2.298}, "largest_force_eV_per_A": 0.037, "structure_from_learned_potential": {"cell_A": [[-0.0, 7.573, 0.0], [-17.488, 0.0, 0.0], [0.0, 0.0, 32.974]], "symbols": ["Bi", "Bi", "Te", "Te", "Te", "Bi", "Bi", "Te", "Te", "Te", "Bi", "Bi", "Te", "Te", "Te", "Bi", "Bi", "Te", "Te", "Te", "Bi", "Bi", "Te", "Te", "Te", "Bi", "Bi", "Te", "Te", "Te", "Bi", "Bi", "Te", "Te", "Te", "Bi", "Bi", "Te", "Te", "Te", "Cu", "Cu", "Cu", "Cu", "Cu", "Cu", "Cu", "Cu", "Cu", "Cu", "Cu", "Cu", "Cu", "Cu", "Cu", "Cu", "Cu", "Cu", "Cu", "Cu", "Cu", "Cu", "Cu", "Cu", "Cu", "Cu", "Cu", "Cu", "Cu", "Cu", "Cu", "Cu", "Cu", "Cu", "Cu", "Cu", "Cu", "Cu", "Cu", "Cu", "Cu", "Cu", "Cu", "Cu", "Cu", "Cu", "Cu", "Cu", "Cu", "Cu", "Cu", "Cu", "Cu", "Cu", "Cu", "Cu", "Cu", "Cu", "Cu", "Cu", "Cu", "Cu", "Cu", "Cu", "Cu", "Cu", "Cu", "Cu", "Cu", "Cu", "Cu", "Cu", "Cu", "Cu", "Cu", "Cu", "Cu", "Cu", "Cu", "Cu", "Cu", "Cu", "Cu", "Cu", "Cu", "Cu", "Cu", "Cu", "Cu", "Cu", "Cu", "Cu", "Cu", "Cu", "Cu", "Cu", "Cu", "Cu", "Cu", "Cu", "Cu", "Cu", "Cu", "Cu", "Cu", "Cu", "Cu", "Cu", "Cu", "Cu", "Cu", "Cu", "Cu", "Cu", "Cu", "Cu", "Cu", "Cu", "Cu", "Cu", "Cu", "Cu", "Cu", "Cu", "Cu", "Cu"], "positions_A": [[-30.235, 7.608, 24.202], [-30.289, 10.126, 20.102], [-28.03, 8.827, 22.008], [-30.316, 7.558, 18.444], [-30.246, 10.125, 25.969], [-32.452, 11.369, 24.271], [-32.451, 13.81, 20.206], [-30.242, 12.628, 22.201], [-32.448, 11.33, 18.244], [-32.456, 13.937, 25.9], [-25.853, 7.584, 24.162], [-25.956, 10.158, 19.966], [-23.705, 8.87, 21.878], [-25.99, 7.586, 18.309], [-25.874, 10.072, 25.974], [-28.034, 11.336, 24.252], [-28.098, 13.808, 20.138], [-25.854, 12.627, 22.133], [-28.272, 11.366, 18.07], [-28.031, 13.905, 25.884], [-21.552, 7.584, 24.157], [-21.471, 10.161, 19.956], [-19.39, 8.831, 21.997], [-21.446, 7.586, 18.304], [-21.537, 10.07, 25.974], [-23.701, 11.326, 24.24], [-23.712, 13.85, 20.078], [-21.56, 12.629, 22.127], [-23.725, 11.352, 17.994], [-23.705, 13.857, 25.895], [-17.18, 7.607, 24.2], [-17.125, 10.131, 20.094], [-14.966, 8.84, 22.067], [-17.098, 7.562, 18.436], [-17.174, 10.124, 25.969], [-19.374, 11.334, 24.248], [-19.318, 13.814, 20.128], [-17.178, 12.631, 22.198], [-19.144, 11.366, 18.051], [-19.385, 13.901, 25.882], [-14.988, 5.058, 15.932], [-12.482, 5.051, 15.96], [-9.98, 5.075, 15.913], [-7.499, 5.059, 15.939], [-4.991, 5.059, 15.936], [-2.511, 5.076, 15.913], [-0.006, 5.051, 15.96], [-14.99, 2.506, 15.927], [-12.481, 2.521, 15.947], [-9.982, 2.503, 15.918], [-7.496, 2.512, 15.94], [-4.996, 2.511, 15.937], [-2.512, 2.503, 15.919], [-0.011, 2.521, 15.948], [-14.991, 0.001, 15.95], [-12.487, -0.0, 15.924], [-9.982, 0.005, 15.962], [-7.483, 0.001, 15.922], [-5.009, -0.0, 15.926], [-2.508, 0.006, 15.958], [-0.007, -0.001, 15.923], [-16.239, 6.31, 14.159], [-13.741, 6.31, 14.159], [-11.242, 6.31, 14.159], [-8.744, 6.31, 14.159], [-6.246, 6.31, 14.159], [-3.748, 6.31, 14.159], [-1.249, 6.31, 14.159], [-16.239, 3.786, 14.159], [-13.741, 3.786, 14.159], [-11.242, 3.786, 14.159], [-8.744, 3.786, 14.159], [-6.246, 3.786, 14.159], [-3.748, 3.786, 14.159], [-1.249, 3.786, 14.159], [-16.239, 1.262, 14.159], [-13.741, 1.262, 14.159], [-11.242, 1.262, 14.159], [-8.744, 1.262, 14.159], [-6.246, 1.262, 14.159], [-3.748, 1.262, 14.159], [-1.249, 1.262, 14.159], [0.0, 0.0, 12.357], [-14.99, 0.0, 12.357], [-12.492, 0.0, 12.357], [-9.993, 0.0, 12.357], [-7.495, 0.0, 12.357], [-4.997, 0.0, 12.357], [-2.498, 0.0, 12.357], [0.0, 5.048, 12.357], [-14.99, 5.048, 12.357], [-12.492, 5.048, 12.357], [-9.993, 5.048, 12.357], [-7.495, 5.048, 12.357], [-4.997, 5.048, 12.357], [-2.498, 5.048, 12.357], [0.0, 2.524, 12.357], [-14.99, 2.524, 12.357], [-12.492, 2.524, 12.357], [-9.993, 2.524, 12.357], [-7.495, 2.524, 12.357], [-4.997, 2.524, 12.357], [-2.498, 2.524, 12.357], [-1.249, 1.262, 10.556], [-16.239, 1.262, 10.556], [-13.741, 1.262, 10.556], [-11.242, 1.262, 10.556], [-8.744, 1.262, 10.556], [-6.246, 1.262, 10.556], [-3.748, 1.262, 10.556], [-1.249, 6.31, 10.556], [-16.239, 6.31, 10.556], [-13.741, 6.31, 10.556], [-11.242, 6.31, 10.556], [-8.744, 6.31, 10.556], [-6.246, 6.31, 10.556], [-3.748, 6.31, 10.556], [-1.249, 3.786, 10.556], [-16.239, 3.786, 10.556], [-13.741, 3.786, 10.556], [-11.242, 3.786, 10.556], [-8.744, 3.786, 10.556], [-6.246, 3.786, 10.556], [-3.748, 3.786, 10.556], [-2.498, 2.524, 8.745], [0.0, 2.524, 8.745], [-14.99, 2.524, 8.745], [-12.492, 2.524, 8.745], [-9.993, 2.524, 8.745], [-7.495, 2.524, 8.745], [-4.997, 2.524, 8.745], [-2.498, 0.0, 8.745], [0.0, 0.0, 8.745], [-14.99, 0.0, 8.745], [-12.492, 0.0, 8.745], [-9.993, 0.0, 8.745], [-7.495, 0.0, 8.745], [-4.997, 0.0, 8.745], [-2.498, 5.048, 8.745], [0.0, 5.048, 8.745], [-14.99, 5.048, 8.745], [-12.492, 5.048, 8.745], [-9.993, 5.048, 8.745], [-7.495, 5.048, 8.745], [-4.997, 5.048, 8.745], [-3.748, 3.786, 7.0], [-1.249, 3.786, 7.0], [-16.239, 3.786, 7.0], [-13.741, 3.786, 7.0], [-11.242, 3.786, 7.0], [-8.744, 3.786, 7.0], [-6.246, 3.786, 7.0], [-3.748, 1.262, 7.0], [-1.249, 1.262, 7.0], [-16.239, 1.262, 7.0], [-13.741, 1.262, 7.0], [-11.242, 1.262, 7.0], [-8.744, 1.262, 7.0], [-6.246, 1.262, 7.0], [-3.748, 6.31, 7.0], [-1.249, 6.31, 7.0], [-16.239, 6.31, 7.0], [-13.741, 6.31, 7.0], [-11.242, 6.31, 7.0], [-8.744, 6.31, 7.0], [-6.246, 6.31, 7.0]]}, "structure_after_dft": {"cell_A": [[-0.0, 7.573, 0.0], [-17.488, 0.0, 0.0], [0.0, 0.0, 32.974]], "symbols": ["Bi", "Bi", "Te", "Te", "Te", "Bi", "Bi", "Te", "Te", "Te", "Bi", "Bi", "Te", "Te", "Te", "Bi", "Bi", "Te", "Te", "Te", "Bi", "Bi", "Te", "Te", "Te", "Bi", "Bi", "Te", "Te", "Te", "Bi", "Bi", "Te", "Te", "Te", "Bi", "Bi", "Te", "Te", "Te", "Cu", "Cu", "Cu", "Cu", "Cu", "Cu", "Cu", "Cu", "Cu", "Cu", "Cu", "Cu", "Cu", "Cu", "Cu", "Cu", "Cu", "Cu", "Cu", "Cu", "Cu", "Cu", "Cu", "Cu", "Cu", "Cu", "Cu", "Cu", "Cu", "Cu", "Cu", "Cu", "Cu", "Cu", "Cu", "Cu", "Cu", "Cu", "Cu", "Cu", "Cu", "Cu", "Cu", "Cu", "Cu", "Cu", "Cu", "Cu", "Cu", "Cu", "Cu", "Cu", "Cu", "Cu", "Cu", "Cu", "Cu", "Cu", "Cu", "Cu", "Cu", "Cu", "Cu", "Cu", "Cu", "Cu", "Cu", "Cu", "Cu", "Cu", "Cu", "Cu", "Cu", "Cu", "Cu", "Cu", "Cu", "Cu", "Cu", "Cu", "Cu", "Cu", "Cu", "Cu", "Cu", "Cu", "Cu", "Cu", "Cu", "Cu", "Cu", "Cu", "Cu", "Cu", "Cu", "Cu", "Cu", "Cu", "Cu", "Cu", "Cu", "Cu", "Cu", "Cu", "Cu", "Cu", "Cu", "Cu", "Cu", "Cu", "Cu", "Cu", "Cu", "Cu", "Cu", "Cu", "Cu", "Cu", "Cu", "Cu", "Cu", "Cu", "Cu", "Cu", "Cu", "Cu"], "positions_A": [[-30.241, 7.588, 24.195], [-30.282, 10.101, 20.086], [-28.038, 8.837, 22.073], [-30.307, 7.552, 18.405], [-30.249, 10.108, 25.932], [-32.454, 11.364, 24.249], [-32.451, 13.834, 20.194], [-30.246, 12.618, 22.164], [-32.447, 11.332, 18.238], [-32.453, 13.918, 25.908], [-25.865, 7.564, 24.146], [-25.942, 10.138, 19.956], [-23.705, 8.847, 21.978], [-25.971, 7.567, 18.276], [-25.879, 10.07, 25.919], [-28.043, 11.346, 24.216], [-28.103, 13.83, 20.131], [-25.862, 12.609, 22.109], [-28.228, 11.355, 18.085], [-28.049, 13.896, 25.895], [-21.546, 7.563, 24.144], [-21.475, 10.141, 19.949], [-19.379, 8.835, 22.067], [-21.452, 7.568, 18.27], [-21.535, 10.068, 25.918], [-23.705, 11.337, 24.19], [-23.711, 13.86, 20.066], [-21.551, 12.609, 22.107], [-23.718, 11.352, 17.996], [-23.707, 13.86, 25.892], [-17.178, 7.585, 24.193], [-17.131, 10.102, 20.08], [-14.966, 8.846, 22.12], [-17.102, 7.553, 18.396], [-17.168, 10.106, 25.93], [-19.372, 11.344, 24.211], [-19.312, 13.83, 20.121], [-17.174, 12.617, 22.161], [-19.181, 11.357, 18.065], [-19.366, 13.892, 25.895], [-14.991, 5.059, 15.922], [-12.486, 5.055, 15.924], [-9.978, 5.07, 15.906], [-7.501, 5.061, 15.922], [-4.99, 5.062, 15.92], [-2.515, 5.07, 15.905], [-0.006, 5.055, 15.926], [-14.99, 2.506, 15.913], [-12.483, 2.52, 15.926], [-9.985, 2.502, 15.904], [-7.495, 2.511, 15.923], [-4.996, 2.51, 15.921], [-2.508, 2.502, 15.904], [-0.01, 2.52, 15.928], [-14.991, 0.004, 15.936], [-12.484, 0.001, 15.904], [-9.992, 0.007, 15.948], [-7.476, 0.004, 15.906], [-5.014, 0.004, 15.909], [-2.498, 0.007, 15.946], [-0.008, 0.001, 15.903], [-16.239, 6.31, 14.148], [-13.741, 6.31, 14.148], [-11.242, 6.31, 14.148], [-8.744, 6.31, 14.148], [-6.246, 6.31, 14.148], [-3.748, 6.31, 14.148], [-1.249, 6.31, 14.148], [-16.239, 3.786, 14.148], [-13.741, 3.786, 14.148], [-11.242, 3.786, 14.148], [-8.744, 3.786, 14.148], [-6.246, 3.786, 14.148], [-3.748, 3.786, 14.148], [-1.249, 3.786, 14.148], [-16.239, 1.262, 14.148], [-13.741, 1.262, 14.148], [-11.242, 1.262, 14.148], [-8.744, 1.262, 14.148], [-6.246, 1.262, 14.148], [-3.748, 1.262, 14.148], [-1.249, 1.262, 14.148], [0.0, 0.0, 12.351], [-14.99, 0.0, 12.351], [-12.492, 0.0, 12.351], [-9.993, 0.0, 12.351], [-7.495, 0.0, 12.351], [-4.997, 0.0, 12.351], [-2.498, 0.0, 12.351], [0.0, 5.048, 12.351], [-14.99, 5.048, 12.351], [-12.492, 5.048, 12.351], [-9.993, 5.048, 12.351], [-7.495, 5.048, 12.351], [-4.997, 5.048, 12.351], [-2.498, 5.048, 12.351], [0.0, 2.524, 12.351], [-14.99, 2.524, 12.351], [-12.492, 2.524, 12.351], [-9.993, 2.524, 12.351], [-7.495, 2.524, 12.351], [-4.997, 2.524, 12.351], [-2.498, 2.524, 12.351], [-1.249, 1.262, 10.56], [-16.239, 1.262, 10.56], [-13.741, 1.262, 10.56], [-11.242, 1.262, 10.56], [-8.744, 1.262, 10.56], [-6.246, 1.262, 10.56], [-3.748, 1.262, 10.56], [-1.249, 6.31, 10.56], [-16.239, 6.31, 10.56], [-13.741, 6.31, 10.56], [-11.242, 6.31, 10.56], [-8.744, 6.31, 10.56], [-6.246, 6.31, 10.56], [-3.748, 6.31, 10.56], [-1.249, 3.786, 10.56], [-16.239, 3.786, 10.56], [-13.741, 3.786, 10.56], [-11.242, 3.786, 10.56], [-8.744, 3.786, 10.56], [-6.246, 3.786, 10.56], [-3.748, 3.786, 10.56], [-2.498, 2.524, 8.767], [0.0, 2.524, 8.767], [-14.99, 2.524, 8.767], [-12.492, 2.524, 8.767], [-9.993, 2.524, 8.767], [-7.495, 2.524, 8.767], [-4.997, 2.524, 8.767], [-2.498, 0.0, 8.767], [0.0, 0.0, 8.767], [-14.99, 0.0, 8.767], [-12.492, 0.0, 8.767], [-9.993, 0.0, 8.767], [-7.495, 0.0, 8.767], [-4.997, 0.0, 8.767], [-2.498, 5.048, 8.767], [0.0, 5.048, 8.767], [-14.99, 5.048, 8.767], [-12.492, 5.048, 8.767], [-9.993, 5.048, 8.767], [-7.495, 5.048, 8.767], [-4.997, 5.048, 8.767], [-3.748, 3.786, 7.028], [-1.249, 3.786, 7.028], [-16.239, 3.786, 7.028], [-13.741, 3.786, 7.028], [-11.242, 3.786, 7.028], [-8.744, 3.786, 7.028], [-6.246, 3.786, 7.028], [-3.748, 1.262, 7.028], [-1.249, 1.262, 7.028], [-16.239, 1.262, 7.028], [-13.741, 1.262, 7.028], [-11.242, 1.262, 7.028], [-8.744, 1.262, 7.028], [-6.246, 1.262, 7.028], [-3.748, 6.31, 7.028], [-1.249, 6.31, 7.028], [-16.239, 6.31, 7.028], [-13.741, 6.31, 7.028], [-11.242, 6.31, 7.028], [-8.744, 6.31, 7.028], [-6.246, 6.31, 7.028]]}}], "notes_on_the_results": {"notes": ["in the slab's own method the sheet's conduction edge lies at −0.15 eV from the Fermi level, so with 0.1 eV of smearing electrons enter that band and hold the Fermi level there; the electron barrier uses HSE06's edge with its spin–orbit shift, which lies at −0.79 eV from that one", "a negative electron barrier means that there is none, and its size is overstated, by up to 0.79 eV, since in the slab's own method, which has no spin–orbit coupling, that band begins to fill so much later", "the sheet is chemically bound, by over 1 J/m², so mixed states may lie in its gap, and the barriers only say where the free sheet's edges would lie"]}, "run_times": ["starting structure from the learned potential PET-MAD, 2 runs (145 to 166 atoms): 77 s each on 16 vCPUs (AMD EPYC).", "r²SCAN+rVV10 relaxation in our DFT code, 2 runs (145 to 166 atoms): 1,447 to 3,855 s each on 60 vCPUs (AMD EPYC, Intel Xeon).", "r²SCAN+rVV10 single point in our DFT code, 2 runs (145 to 166 atoms): 289 to 660 s each on 60 vCPUs (AMD EPYC, Intel Xeon).", "r²SCAN+rVV10 single points on the whole and its two parts in our DFT code, 2 runs (145 to 166 atoms): 546 to 842 s each on 60 vCPUs (Intel Xeon).", "HSE06 run on the free sheet of Bi₂Te₃ for its spin–orbit shifts, without the coupling, started from r²SCAN, in our DFT code (5 atoms): 61 s on 16 vCPUs (Intel Xeon).", "HSE06 run on the free sheet of Bi₂Te₃ for its spin–orbit shifts, with the coupling, started from r²SCAN, in our DFT code (5 atoms): 1,877 s on 16 vCPUs (Intel Xeon)."]}